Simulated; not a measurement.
{"reaction": "Ru(acac)2 → Ru(acac) + acac", "what": "Loss of acac from bis(acetylacetonato)ruthenium as a radical, in the gas", "ligands": {"acac": "acetylacetonato"}, "about": "Each species is calculated as one uncharged molecule in vacuum, in its lowest form found, whatever its form in a real solid, liquid or vapour. Molecules are chosen to fill series, and some have never been made.", "series": ["Loss of acac from M(acac)2 as a radical, in the gas", "Loss of X from RuX2 as a radical, in the gas"], "method": {"program": "The DFT code, in Gaussian basis sets, with all electrons and scalar relativity (X2C).", "structures": "Shapes, conformers and spins were searched with the learned potential OrbMol-v2. The lowest few of each spin were then relaxed in PBE0-D3(BJ), which also gave the harmonic vibrations. That used x2c-TZVPPall on C and H, and the energies' basis on other atoms.", "energies": "Single points on those structures, each with a search for lower electronic states, in x2c-TZVPPall (quadruple zeta from K on) with added diffuse functions, and with no counterpoise correction. Open shells are unrestricted, and so is a singlet where that lowers it. Each species has the spin that is lowest in ωB97M-V, which is the main method. ωB97M(2) is a double hybrid. Its second-order term can fail badly for a partly filled d shell, above all in the first row.", "thermal_terms": "An ideal gas at 1 bar, of rigid rotors with PBE0-D3(BJ)'s unscaled harmonic vibrations. The entropy of modes under about 100 cm⁻¹ is damped by Grimme's formula. Only one conformer counts, so entropies and free energies of floppy molecules are rough. All the methods share these terms, and the spin–orbit shift.", "charges_and_bond_orders": "Intrinsic charges and spin populations come from the DFT code's own form of intrinsic atomic orbitals, and bond orders are Wiberg–Mayer indices in similar orbitals.", "spin_orbit_coupling": "Its shift is that of self-consistent two-component PBE0, in a triple-zeta basis with spin–orbit core potentials on heavy atoms. A light degenerate radical has its first-order lowering instead, and a free F, Cl or Br atom has its hydride's shift plus that lowering (an atom's from the DFT code's built-in PBE atom)."}, "check_against_measurements": "This reaction counts as unchecked, as the check had too few cases like it. On 30 measured transition metals' bond enthalpies (nearly all to F, Cl or methyl, and none of them to Zr or Hf), ωB97M-V is off by a mean of 18 kJ/mol (4.8%), and passes the marks that were set beforehand.", "check_of_the_search": "Of 139 random reactions that were searched again, with 2.5 times the effort and other random starts, 0 of 263 species and 2 of 32 saddles came out over 4 kJ/mol lower. The largest fall in a barrier was 41 kJ/mol (13%). The reaction enthalpies moved by a mean of 0.1 kJ/mol (0.04%). That leaves out 1 whose repeat hadn't ended.", "doubts": ["Some of these results are doubtful; see the notes after them."], "products_less_reactants": {"enthalpy_at_298_K_kJ_per_mol": {"ωB97M-V": 429.6, "PBE0-D3(BJ)": 439.9, "r²SCAN-D4": 461.9, "ωB97M(2)": 445.8}, "agreement": "The 4 values agree on its sign. They span 32 kJ/mol, or 8% of ωB97M-V's.", "its_parts_kJ_per_mol": {"ωB97M-V electronic energy": 441.9, "spin–orbit shift": -1.5, "PBE0-D3(BJ) zero-point energy": -11.9, "heating to 298 K": 1.2}, "PBE0-D3(BJ)_entropy_at_298_K_J_per_mol_K": 215, "ωB97M-V_Gibbs_energy_at_1_bar_kJ_per_mol": {"298 K": 366, "500 K": 321, "700 K": 276}, "D3(BJ)_dispersion's_part_of_PBE0's_value_kJ_per_mol": 13.9}, "the_broken_bond_in_PBE0-D3(BJ)": {"ligand": "acac", "binds": "by 2 of its 2 possible donor atoms", "distances_Å": {"Ru–O": [1.992, 1.992]}, "sum_of_those_bonds'_orders": 0.92, "ligand's_intrinsic_charge_e": -0.49, "ligand's_Bader_charge_e": -0.64, "electronic_energy_to_part_the_unrelaxed_fragments_kJ_per_mol": 525, "their_relaxation_afterwards_kJ_per_mol": {"the rest": -11, "the ligand": -62}}, "ceilings_on_the_rate": {"method": "A rough ceiling, as no path was searched: the equilibrium constant, times the rate at which the two products would rejoin if every collision of hard spheres 5 Å across did so, and at most kT/h. A barrier to rejoining, a change of spin or the need to line up makes the real rate lower, perhaps by powers of ten. It's the forward rate alone, in the high-pressure limit, so a small molecule at a reactor's pressure can be far slower, and a surface far faster. The rates aren't checked against measurements, and an error of 10 kJ/mol changes one 8-fold at 300 °C. The methods share their entropies, whose error can be tenfold too, and isn't in the spread.", "200 °C": {"log10_of_the_rate_per_s": {"ωB97M-V": -26.4, "PBE0-D3(BJ)": -27.5, "r²SCAN-D4": -29.9, "ωB97M(2)": -28.2}, "spread_across_methods_in_powers_of_ten": 3.6, "in_ωB97M-V": {"set_by": "the products' parting", "ΔH_kJ_per_mol": 428, "log10_of_the_prefactor_of_exp(−ΔH/RT)_per_s": 20.9}}, "300 °C": {"log10_of_the_rate_per_s": {"ωB97M-V": -18.1, "PBE0-D3(BJ)": -19.0, "r²SCAN-D4": -21.0, "ωB97M(2)": -19.6}, "spread_across_methods_in_powers_of_ten": 2.9, "in_ωB97M-V": {"set_by": "the products' parting", "ΔH_kJ_per_mol": 427, "log10_of_the_prefactor_of_exp(−ΔH/RT)_per_s": 20.8}}, "400 °C": {"log10_of_the_rate_per_s": {"ωB97M-V": -12.3, "PBE0-D3(BJ)": -13.1, "r²SCAN-D4": -14.8, "ωB97M(2)": -13.5}, "spread_across_methods_in_powers_of_ten": 2.5, "in_ωB97M-V": {"set_by": "the products' parting", "ΔH_kJ_per_mol": 426, "log10_of_the_prefactor_of_exp(−ΔH/RT)_per_s": 20.8}}}, "species": [{"species": "Ru(acac)2", "name": "bis(acetylacetonato)ruthenium", "formula": "C10H14O4Ru", "spin": "triplet", "⟨S²⟩_in_ωB97M-V": 2.008, "spins_tried": ["singlet", "triplet", "quintet"], "electronic_energies_of_other_low_spins_over_this_one_kJ_per_mol": {"singlet": {"ωB97M-V": 56.6, "PBE0-D3(BJ)": 67.1, "r²SCAN-D4": 74.4, "ωB97M(2)": 48.7}}, "starts_relaxed": {"by the learned potential": 102, "by DFT, until clearly higher": 4}, "in_PBE0-D3(BJ)": {"bonds_to_the_centre": [{"ligand": "acac", "count": 2, "binds": "by 2 of its 2 possible donor atoms", "distances_Å": {"Ru–O": [1.992, 1.992]}, "sum_of_those_bonds'_orders": 0.92, "ligand's_intrinsic_charge_e": -0.49}], "angles_degrees": {"O–Ru–O": [89, 91, 180]}, "centre's_charge_e": {"intrinsic": 0.98, "Bader": 1.27}, "centre's_intrinsic_spin_population": 1.94, "dipole_moment_D": 0.01, "highest_filled_level_eV": -5.18, "orbital_gap_eV": 3.28, "zero_point_energy_kJ_per_mol": 594.2, "entropy_at_298_K_J_per_mol_K": 553, "strongest_harmonic_infrared_bands_[cm⁻¹,km/mol]": [[1446, 288], [1471, 169], [1496, 73], [1577, 722], [1607, 642]], "atoms_Å": "Ru 0.000 0.000 0.000; C -0.961 3.158 2.713; C -1.151 1.930 1.877; O -0.126 1.574 1.214; C -2.385 1.279 1.874; C -2.693 0.131 1.141; C -4.065 -0.463 1.233; O -1.896 -0.489 0.370; H -0.677 3.992 2.068; H -0.135 2.996 3.409; H -1.857 3.422 3.271; H -3.167 1.697 2.491; H -4.512 -0.489 0.237; H -3.987 -1.496 1.577; H -4.713 0.094 1.905; C 4.065 0.464 -1.235; C 2.693 -0.130 -1.142; O 1.896 0.489 -0.370; C 2.385 -1.278 -1.876; C 1.150 -1.929 -1.879; C 0.959 -3.154 -2.719; O 0.126 -1.574 -1.215; H 4.510 0.496 -0.239; H 4.714 -0.097 -1.904; H 3.987 1.495 -1.585; H 3.167 -1.696 -2.492; H 0.146 -2.981 -3.427; H 1.860 -3.427 -3.264; H 0.655 -3.985 -2.080"}}, {"species": "Ru(acac)", "name": "(acetylacetonato)ruthenium", "formula": "C5H7O2Ru", "spin": "doublet", "⟨S²⟩_in_ωB97M-V": 0.754, "spins_tried": ["doublet", "quartet", "sextet"], "electronic_energies_of_other_low_spins_over_this_one_kJ_per_mol": {"quartet": {"ωB97M-V": 12.2, "PBE0-D3(BJ)": 10.4, "r²SCAN-D4": 19.9, "ωB97M(2)": 24.1}}, "starts_relaxed": {"by the learned potential": 78, "by DFT, until clearly higher": 3}, "in_PBE0-D3(BJ)": {"bonds_to_the_centre": [{"ligand": "acac", "count": 1, "binds": "by 2 of its 2 possible donor atoms", "distances_Å": {"Ru–O": [1.937, 1.937]}, "sum_of_those_bonds'_orders": 1.26, "ligand's_intrinsic_charge_e": -0.47}], "angles_degrees": {"O–Ru–O": [99]}, "centre's_charge_e": {"intrinsic": 0.47, "Bader": 0.67}, "centre's_intrinsic_spin_population": 1.04, "dipole_moment_D": 0.89, "highest_filled_level_eV": -4.96, "orbital_gap_eV": 3.42, "zero_point_energy_kJ_per_mol": 296.6, "entropy_at_298_K_J_per_mol_K": 394, "strongest_harmonic_infrared_bands_[cm⁻¹,km/mol]": [[644, 45], [1449, 111], [1467, 71], [1562, 367], [3057, 31]], "atoms_Å": "Ru 0.000 0.000 0.000; C -2.540 -3.201 -0.898; C -1.976 -1.815 -0.836; O -0.879 -1.715 -0.191; C -2.653 -0.760 -1.458; C -2.294 0.592 -1.511; C -3.168 1.567 -2.239; O -1.252 1.105 -0.981; H -2.716 -3.573 0.113; H -1.815 -3.871 -1.366; H -3.472 -3.238 -1.458; H -3.572 -1.023 -1.963; H -4.040 1.085 -2.676; H -2.595 2.055 -3.030; H -3.499 2.348 -1.551"}}, {"species": "acac", "name": "the neutral radical of the acetylacetonato ligand", "formula": "C5H7O2", "smiles": "CC(=O)C=C(C)[O]", "spin": "doublet", "⟨S²⟩_in_ωB97M-V": 0.77}], "notes_on_the_results": {"doubts": ["In ωB97M-V the quartet of Ru(acac) is only 12 kJ/mol higher, which is too little to be sure of its spin."]}, "run_times": ["search over shapes, conformers and spins, with the learned potential OrbMol-v2, 3 runs (14 to 29 atoms): 49 to 365 s each on 4 vCPUs (AMD EPYC, Intel Xeon).", "PBE0-D3(BJ) relaxations and vibrations, in the DFT code (29 atoms): 1,417 s on 16 vCPUs (AMD EPYC).", "single points in four functionals, with PBE0's charges and bond orders, in the DFT code, 2 runs (29 atoms): 594 to 972 s each on 16 vCPUs (AMD EPYC).", "PBE0-D3(BJ) relaxations and vibrations, in the DFT code (15 atoms): 641 s on 8 vCPUs (AMD EPYC).", "single points in four functionals, with PBE0's charges and bond orders, in the DFT code, 2 runs (15 atoms): 363 to 457 s each on 8 vCPUs (AMD EPYC).", "PBE0-D3(BJ) relaxations and vibrations, in the DFT code (14 atoms): 62 s on 4 vCPUs (AMD EPYC).", "single points in four functionals, with PBE0's charges and bond orders, in the DFT code (14 atoms): 60 s on 4 vCPUs (AMD EPYC).", "PBE0 single points without and with spin–orbit coupling, in the DFT code (29 atoms): 188 s on 16 vCPUs (AMD EPYC).", "PBE0 single points without and with spin–orbit coupling, in the DFT code, 2 runs (14 to 15 atoms): 97 to 148 s each on 4 vCPUs (AMD EPYC).", "PBE0-D3(BJ) single points of the two unrelaxed fragments, in the DFT code (15 atoms): 26 s on 8 vCPUs (AMD EPYC)."]}